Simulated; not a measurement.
{"subject": "Diffusion of one Mo adatom on Cu(100) with Zn in a quarter of its top layer", "series": ["Adatoms on Cu(100) with Zn in a quarter of its top layer, in which the adatom changes", "Mo adatoms on Cu(100), with a solute in a quarter of its top layer, in which the solute changes"], "substrate": "The cell has Cu₇₆Zn₄ and one adatom, in 10.07 × 10.07 Å at 90°, and is 22.6 Å high. It was cut from the fcc crystal (a = 3.561 Å in r²SCAN+rVV10), with close-packed rows along x, and its lowest 32 atoms are held. The added element's arrangement is a chosen model, p(2×2), and wasn't compared with others, such as mixed, clustered or misfitted ones. The clean slab was relaxed in each semilocal method, also from one random shake, which found nothing lower by over 0.02 eV. No other reconstruction was tried, whatever the real face does.", "method": {"r²SCAN+rVV10": "Plane-wave PAW in the DFT code, with a cutoff of 450 eV (the middle of a smooth one), 3 × 3 k-points centred on Γ, Gaussian smearing of 0.15 eV extrapolated to zero, and a dipole correction. Spin is collinear, with a free moment. Each site and saddle is converged to 0.03 eV/Å on DFT's own forces, and each saddle's DFT curvature along its path is negative or nearly zero, unless a doubt says otherwise. Forces had an SCF tolerance of 1e-6 eV an atom, which is looser than the default. Each energy had the default, and the program's search for lower electronic states.", "PBEsol": "Converged in the same way at its own lattice constant (+0.1%), with a cutoff of 420 eV. Its points began at r²SCAN+rVV10's, and it had no search of its own for other sites or paths.", "RPBE": "Converged in the same way at its own lattice constant (+3.2%), with a cutoff of 420 eV. Its points began at r²SCAN+rVV10's, and it had no search of its own for other sites or paths.", "search": "The learned potential PET-MAD-S v1.6.0 and then PET-OMat-S v1.0.0, corrected to this case's 29 r²SCAN+rVV10 points, proposed the structures. From 9 unlike places it found 1 site and traced 2 paths between sites, and 5 exchanges with one surface atom, of which DFT followed the lowest if it came within about 0.6 eV of the hops. Every energy here is DFT's, but which sites a saddle joins, and the stability of each point in other directions, rest on that corrected potential.", "left_out": "The energies have no zero-point or thermal part, and no spin–orbit coupling. The cell is neutral, and the surface has no defects but those named."}, "known_errors": ["No measurement on a strained, capped, alloyed or partly covered metal was compared. Against 87 measured barriers on flat faces, mostly of metals, r²SCAN+rVV10's median error is 26% (0.08 eV), more often too high than too low, which misses our mark of 20%. Between cases that share an adatom or a substrate and differ by over 0.1 eV, it has the right order in 169 of 186 pairs, with a mean error of 47% of the mean difference. The measurements have errors too, and those of different laboratories sometimes differ severalfold. On the 67 that all three have, the median errors are 25% in r²SCAN+rVV10, 26% in PBEsol and 19% in RPBE.", "Against 26 measured adsorption energies of metal atoms, nearly all on metals, r²SCAN+rVV10's median error is 26% (0.53 eV; always guessing the measured median gives 15%), and it binds too strongly in 21. That misses our mark of 10%.", "A harder search from other starts, begun on another potential, was made for 24 random cases of this sort. It changed none of 31 barriers by over 0.03 eV, and 2 more had a value in only one of the searches. Rearranged structures are only met by chance, and it met one over 0.1 eV below the usual search's lowest in 1 of those cases. In one its lowest site was 1.6 eV (20%) higher.", "In 15 random cases on flat metals, two more layers with a finer k-mesh and more vacuum changed barriers by a mean of 0.01 eV (2% of their mean size) and at most 0.03 eV, and adsorption energies by a mean of 0.04 eV (1% or less of their mean size) and at most 0.14 eV. In 1 case the larger cell gave no barrier. In one more the two cells' lowest sites were unlike structures, 2.8 eV apart.", "In 11 random cases on flat metals, a wider cell changed barriers by a mean of 0.01 eV (3% of their mean size) and at most 0.07 eV, and adsorption energies by a mean of 0.04 eV (1% of their mean size) and at most 0.11 eV. In one more the two cells' lowest sites were unlike structures, 1.1 eV apart."], "meanings": "An adsorption energy is from the clean slab and the free atom, and is negative where the atom binds. A barrier for hopping is the highest saddle on the lowest route that was found from the adatom's lowest site to a copy of it, less that site's energy. A structure counts as rearranged, and not as a site, if an atom of the slab has left its place, or if the adatom lies over 2 Å below where it would touch the slab from above (by covalent radii). In an exchange the adatom takes a surface atom's place, and that atom becomes the adatom. Its barrier also counts from the lowest site.", "energies_eV": {"barrier for hopping, in the easiest direction": {"r²SCAN+rVV10": 0.476, "PBEsol": 0.645, "RPBE": 0.495}, "barrier for exchange with a surface atom": {"r²SCAN+rVV10": 0.742, "PBEsol": 0.578, "RPBE": 0.528}, "adsorption energy": {"r²SCAN+rVV10": -2.565, "PBEsol": -3.017, "RPBE": -2.092}}, "agreement_between_methods": ["The barrier for hopping spans 0.169 eV among these 3 methods, or 31% of their mean size.", "The adsorption energy spans 0.925 eV among these 3 methods, or 36% of their mean size.", "Of the easiest hop and exchange, the easiest hop is lower in r²SCAN+rVV10 and RPBE, while exchange is lower in PBEsol.", "They agree on the sign of each energy that more than one of them gives."], "rates_per_second": {"about": "At 25, 100, 250 and 400 °C, for crossing one copy of that saddle from the site that its barrier counts from, by transition-state theory with no tunnelling or recrossing. Every method takes r²SCAN+rVV10's prefactors, which treat the adatom alone, on a held slab, as a quantum harmonic oscillator. The prefactors haven't been checked against measurements, and an error of 0.1 eV in a barrier changes a rate 49-fold at 25 °C and 5.6-fold at 400 °C.", "hopping, in the easiest direction": {"prefactor": "2.6e12, 2.6e12, 2.6e12, 2.6e12 (from vibrations of 2.3, 2.6 and 3.8 THz at the site, and 2.2 and 3.9 THz across the saddle)", "r²SCAN+rVV10": "2.4e4, 9.8e5, 6.8e7, 7.2e8", "PBEsol": "3.3e1, 5.1e3, 1.6e6, 3.9e7", "RPBE": "1.1e4, 5.4e5, 4.5e7, 5.2e8", "fastest_over_slowest": "7.2e2, 1.9e2, 42, 18"}, "exchange with a surface atom": {"prefactor": "2.6e12, 2.6e12, 2.6e12, 2.6e12 (assumed to be that for hopping in the easiest direction, so these rates may be tenfold off or more)", "r²SCAN+rVV10": "7.6e-1, 2.5e2, 1.9e5, 7.3e6", "PBEsol": "4.5e2, 4.1e4, 7.1e6, 1.2e8", "RPBE": "3.1e3, 2.0e5, 2.2e7, 2.9e8", "fastest_over_slowest": "4.1e3, 7.8e2, 1.2e2, 40"}}, "routes_in_r²SCAN+rVV10": {"barrier for hopping, in the easiest direction": "Routes of this height span the whole plane. On the corrected potential one of them has 2 moves, of 2.4 and 2.6 Å, and advances by (-5.0, 0.0) Å.", "barrier for exchange with a surface atom": "On the corrected potential the Zn atom that is pushed out ends 3.9 Å from where the adatom was."}, "sites_and_saddles_in_r²SCAN+rVV10": {"lowest site": {"place": "a fourfold hollow", "nearest_neighbours_A": "1 Cu at 2.58, 2 Cu at 2.64, 1 Zn at 2.71", "height_over_the_clean_slab's_outermost_atom_A": 1.88, "most_displaced_atom_of_the_slab": "Zn, by 0.07 Å", "adatom's_Bader_charge_e": 0.33, "adatom's_Hirshfeld_moment_muB": 4.08, "cell's_moment_muB": 4.51, "change_in_the_work_function_eV": -0.5, "atoms_around_the_adatom_A": "Mo 0.00 0.00 0.00; Cu -1.17 1.17 -1.97; Cu -1.15 -1.38 -1.93; Cu 1.39 1.15 -1.93; Zn 1.41 -1.41 -1.83; Cu 0.12 -0.12 -3.72"}, "saddle of the hop": {"energy_over_the_lowest_site_eV": 0.476, "place": "0.3 Å from a bridge", "nearest_neighbours_A": "1 Cu at 2.49, 1 Zn at 2.63", "height_over_the_clean_slab's_outermost_atom_A": 2.07, "most_displaced_atom_of_the_slab": "Cu, by 0.11 Å", "adatom's_Bader_charge_e": 0.31, "adatom's_Hirshfeld_moment_muB": 4.47, "cell's_moment_muB": 4.82, "change_in_the_work_function_eV": -0.54, "adatom's_rough_share_of_the_motion_along_the_path": 0.95, "atoms_around_the_adatom_A": "Mo 0.00 0.00 0.00; Cu -1.05 0.00 -2.26; Zn 1.58 0.00 -2.10; Cu -1.00 -2.47 -2.10; Cu -1.00 2.48 -2.10; Cu 1.50 -2.50 -2.11; Cu 1.50 2.50 -2.11; Zn -3.51 0.00 -2.06; Cu 0.26 1.27 -3.93; Cu 0.26 -1.27 -3.93"}, "saddle of the exchange": {"energy_over_the_lowest_site_eV": 0.742, "nearest_neighbours_A": "2 Cu at 2.52, 1 Zn at 2.60, 1 Cu at 2.67", "height_over_the_clean_slab's_outermost_atom_A": 1.52, "most_displaced_atom_of_the_slab": "Zn, by 1.58 Å, with its neighbours 2 Cu at 2.34, 1 Cu at 2.55, 1 Mo at 2.60 Å", "adatom's_Bader_charge_e": 0.37, "adatom's_Hirshfeld_moment_muB": 3.72, "cell's_moment_muB": 4.06, "change_in_the_work_function_eV": -0.26, "adatom's_rough_share_of_the_motion_along_the_path": 0.36, "atoms_around_the_adatom_A": "Mo 0.00 0.00 0.00; Cu 1.04 -1.61 -1.63; Cu -1.61 1.05 -1.63; Zn 1.80 1.81 -0.47; Cu -1.53 -1.52 -1.58; Cu -0.24 -0.24 -3.28; Cu 2.24 -0.30 -3.33; Cu -0.30 2.25 -3.33; Cu 3.61 0.86 -1.62; Cu 0.86 3.62 -1.62; Cu 3.52 -1.60 -1.61; Cu -1.61 3.52 -1.61"}, "end of the exchange": {"nearest_neighbours_A": "2 Cu at 2.58, 1 Zn at 2.60, 2 Cu at 2.63, 1 Cu at 2.64, 2 Cu at 2.67, 1 Cu at 2.71", "height_over_the_clean_slab's_outermost_atom_A": 0.18, "most_displaced_atom_of_the_slab": "Zn, by 2.66 Å, with its neighbours 1 Cu at 2.40, 2 Cu at 2.51, 1 Mo at 2.60 Å", "place": "in the place of the atom that it pushed out", "adatom's_Bader_charge_e": 0.48, "adatom's_Hirshfeld_moment_muB": 2.45, "cell's_moment_muB": 3.29, "change_in_the_work_function_eV": -0.1, "atoms_around_the_adatom_A": "Mo 0.00 0.00 0.00; Cu -2.56 0.05 -0.28; Cu 0.05 -2.56 -0.28; Zn 1.49 1.49 1.53; Cu 2.62 0.07 -0.20; Cu 0.07 2.62 -0.20; Cu -1.21 -1.21 -2.01; Cu 1.30 -1.20 -1.99; Cu -1.20 1.30 -1.99; Cu 1.30 1.30 -1.99; Cu -2.45 -2.45 -0.26; Cu 2.54 -2.44 -0.25; Cu -2.44 2.54 -0.25; Cu 2.63 2.63 -0.26; Cu 0.05 0.05 -3.79"}}, "clean_surface": {"work_function_eV": {"r²SCAN+rVV10": 4.55, "PBEsol": 4.55, "RPBE": 4.21}, "top_layer's_d_band_centre_from_the_Fermi_level_eV": {"r²SCAN+rVV10": {"Cu": -2.63, "Zn": -7.28}}}, "free_atom": {"moment_muB": {"r²SCAN+rVV10": 6.0, "PBEsol": 6.0, "RPBE": 6.0}}, "run_times": ["r²SCAN+rVV10 relaxation of a bulk metal in the DFT code (1 atoms): 8 s on 8 vCPUs (AMD EPYC).", "r²SCAN+rVV10 relaxation of a clean slab (80 atoms): 472 s on 16 vCPUs (AMD EPYC).", "search for sites and paths on the learned potential PET-MAD-S v1.6.0 (81 atoms): 485 s on 8 vCPUs (AMD EPYC).", "r²SCAN+rVV10 single points that steer the search in the DFT code, 11 runs (81 atoms): 284 to 679 s each on 16 vCPUs (AMD EPYC 9755, Intel Xeon, Intel Xeon 6975P-C).", "search for sites and paths on the learned potential PET-OMat-S v1.0.0, corrected to the DFT points so far, 3 runs (81 atoms): 202 to 295 s each on 8 vCPUs (AMD EPYC).", "r²SCAN+rVV10 points that settle a minimum, and its search for lower states, in the DFT code, 2 runs (81 atoms): 479 to 816 s each on 16 vCPUs (AMD EPYC, Intel Xeon).", "r²SCAN+rVV10 points that settle a saddle, and its search for lower states, in the DFT code, 2 runs (81 atoms): 697 to 915 s each on 16 vCPUs (Intel Xeon, Intel Xeon 6975P-C).", "r²SCAN+rVV10 single point of a clean slab, with the search for lower states, in the DFT code (80 atoms): 760 s on 16 vCPUs (AMD EPYC).", "r²SCAN+rVV10 states of a free atom in the DFT code (1 atoms): 25 s on 8 vCPUs (AMD EPYC).", "r²SCAN+rVV10 single points for the adatom's vibrations in the DFT code, 2 runs (81 atoms): 755 to 907 s each on 16 vCPUs (AMD EPYC, Intel Xeon).", "PBEsol relaxation of a bulk metal in the DFT code (1 atoms): 7 s on 8 vCPUs (AMD EPYC).", "PBEsol relaxation of a clean slab, 2 runs (80 atoms): 28 to 377 s each on 16 vCPUs (AMD EPYC).", "PBEsol single point of a clean slab, with the search for lower states, in the DFT code (80 atoms): 238 s on 16 vCPUs (AMD EPYC).", "PBEsol states of a free atom in the DFT code (1 atoms): 10 s on 8 vCPUs (AMD EPYC).", "PBEsol points that settle a minimum, and its search for lower states, in the DFT code (81 atoms): 632 s on 16 vCPUs (AMD EPYC).", "PBEsol points that settle a saddle, and its search for lower states, in the DFT code, 2 runs (81 atoms): 559 to 917 s each on 16 vCPUs (Intel Xeon).", "RPBE relaxation of a bulk metal in the DFT code (1 atoms): 6 s on 8 vCPUs (AMD EPYC).", "RPBE relaxation of a clean slab, 2 runs (80 atoms): 40 to 472 s each on 16 vCPUs (AMD EPYC).", "RPBE single point of a clean slab, with the search for lower states, in the DFT code (80 atoms): 415 s on 16 vCPUs (AMD EPYC).", "RPBE states of a free atom in the DFT code (1 atoms): 9 s on 8 vCPUs (AMD EPYC).", "RPBE points that settle a minimum, and its search for lower states, in the DFT code (81 atoms): 389 s on 16 vCPUs (Intel Xeon 6975P-C).", "RPBE points that settle a saddle, and its search for lower states, in the DFT code, 2 runs (81 atoms): 586 to 635 s each on 16 vCPUs (AMD EPYC)."]}